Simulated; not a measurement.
{"property": "binding energies and charge levels of a defect pair", "host": "monoclinic HfO₂", "formula": "HfO2", "space_group": "P2_1/c", "defect": "Sc on a site of Hf next to Sr on a site of Hf", "symbol": "Sc_Hf–Sr_Hf", "method": "The defects' values and the gaps are calculated by DFT, and not measured. The main ones are the hybrid HSE06's, with PBE0's and r²SCAN's beside them where those were obtained. The program is the DFT code, a plane-wave PAW code, at 420 eV, with one mean-value k-point in each supercell. In every functional the cell is held at r²SCAN's lattice, and the host's sites and the distances between them are r²SCAN's. At each charge r²SCAN relaxed many starts in the small cell (sites, bonds made or broken, spins and random moves), and the best of those in the main cell. HSE06 then relaxed the best few at the charges that might be stable, with further starts where a carrier might settle on one atom. PBE0, whose gap is wider, relaxed HSE06's lowest states again. Charged cells have Kumagai and Oba's correction (Phys. Rev. B 89, 195205), by our own code, with the static permittivity. Band edges are the perfect crystal's in the same functional, a hybrid's from a coarse mesh plus r²SCAN's change to a fine one, and they aren't shifted to the measured gap. As a check of the size, r²SCAN's lowest structures were relaxed again in the large cell. There is no spin–orbit coupling, dispersion term or vibrational energy. Each run's spin is collinear and fixed. Open shells with no net spin were tried only on dangling bonds in a covalent crystal, or where some moments had turned over by themselves. Holes on separate anions were mostly tried only with parallel spins, so their net spin is undecided.", "known_error": "Against 60 measured levels of pairs, most of them in Si and none a deep one in an oxide, this method's HSE06 missed by 0.09 eV on average and by at most 0.42, so close levels or spins may be in the wrong order, and 14 of the 60 came out metastable or at or beyond a band's edge. Against 18 measured binding energies HSE06 missed by 0.21 eV on average and by at most 0.74, nearly always binding too strongly. Other functionals' values weren't checked against measurements. Levels in wide-gap oxides and nitrides are probably less sure, since they move with the share of exact exchange. The large cell moved about 95% of r²SCAN's levels and bindings by 0.09 eV or less, though it tends to move a layered host's further. Searching 61 defects again, with three times the random moves, found a lower state in HSE06 for 5 of them, by 0.2 to 0.5 eV, and at 7 of 183 stable charges.", "definitions": "The two parts are nearest neighbours of their kinds of site, and an interstitial lies beside its partner or on an atom beside it. A binding energy is the separate parts' energy less the pair's, so it's positive where they attract. At a fixed charge the parts share it in the cheapest way that their counted states allow, which may leave a hole (h⁺) or an electron (e⁻) to the crystal. At a given Fermi level each has its own stable charge, and electrons come and go at that level. A neutral defect is the lowest of its neutral state and its charged ones with their carriers given to the crystal, at the band's edge or self-trapped. Each charge has the lowest sites, shape and spin that were found for it, so a level may join states on unlike sites. Levels are thermodynamic. Stable charges, structures and unlabelled values are HSE06's. A level at or just beyond an edge is of a localised state, and may lie inside the real gap, above all where HSE06's is too narrow. Another functional's values are for the same charges, from its own valence band, and may lie outside its own gap. They're left out where no such state was obtained in it, or its lowest isn't counted. A state isn't counted if a carrier has over 30% of its weight spread on the far half of the atoms, so shallow, hydrogen-like levels are missing, and such a donor or acceptor shows as charged across the gap. Nor is one in which the host breaks down at an extreme charge, by joining its anions with more holes than the parts bring or by further atoms leaving their sites, though most that have a milder charge's shape do count, as do most pairs with v_O at +2. Such states weren't searched in full. A state's energy is its cell's less the perfect cell's, with its electrons exchanged at the valence band's top and no reservoir for its atoms. Its nearest atoms are in Å from its middle. An atom's moment is the spin in its share of the cell, which can be a neighbour's dangling bond's. A small v is a vacancy.", "notes_with_values_in_HSE06_unless_they_name_another_method": ["Some of these results are doubtful; see the notes after them."], "band_gap_eV": {"HSE06": 5.69, "PBE0": 6.45, "r2SCAN": 4.59}, "binding_energies": {"at_fixed_charge": [{"reaction": "Sc_Hf(-1) + Sr_Hf(+1) → Sc_Hf–Sr_Hf(0)", "binding_eV": {"HSE06": 0.95, "PBE0": 0.96, "r2SCAN": 0.91, "r2SCAN_in_the_large_cell": 0.92}}, {"reaction": "Sc_Hf(-1) + Sr_Hf(0) → Sc_Hf–Sr_Hf(-1)", "binding_eV": {"HSE06": 0.63, "PBE0": 0.63, "r2SCAN": 0.58, "r2SCAN_in_the_large_cell": 0.58}}, {"reaction": "Sc_Hf(-1) + Sr_Hf(-2) → Sc_Hf–Sr_Hf(-3)", "binding_eV": {"HSE06": -0.33, "PBE0": -0.33, "r2SCAN": -0.32, "r2SCAN_in_the_large_cell": -0.33}}], "by_fermi_level_in_HSE06": [{"fermi_level": "the host's own trapped hole's", "reaction": "Sc_Hf(+1) + Sr_Hf(+2) + 3 e⁻ → Sc_Hf–Sr_Hf(0)", "doubt": "Undecided, since in HSE06 it would move by -0.6 eV with the rearranged states that aren't counted.", "binding_eV": {"HSE06": 0.06}}, {"fermi_level": "mid-gap", "reaction": "Sc_Hf(-1) + Sr_Hf(-2) → Sc_Hf–Sr_Hf(-3)", "binding_eV": {"HSE06": -0.33}}, {"fermi_level": "the conduction band's bottom", "reaction": "Sc_Hf(-1) + Sr_Hf(-2) → Sc_Hf–Sr_Hf(-3)", "binding_eV": {"HSE06": -0.33}}], "between_neutral_defects_in_HSE06": {"binding_eV": {"HSE06": 0.98}, "with_their_carriers_in_the_crystal": []}, "further_apart_in_r2SCAN": {"charge": -3, "about": "Some pairings beyond nearest neighbours, on the nearest pair's kinds of site, each relaxed once at its spin, with no search. A negative energy means that it's bound more strongly.", "pairings": [{"sites_apart_Å": 4.54, "energy_above_the_nearest_pair_eV": {"r2SCAN": -0.07}}]}}, "stable_charges_in_HSE06": [0, -1, -3], "charge_transition_levels": [{"transition": "(0/-1)", "above_valence_band_eV": {"HSE06": 0.91, "PBE0": 1.3, "r2SCAN": 0.25, "r2SCAN_in_the_large_cell": 0.26}, "below_conduction_band_in_HSE06_eV": 4.78}, {"transition": "(-1/-3)", "above_valence_band_eV": {"HSE06": 1.69, "PBE0": 2.07, "r2SCAN": 0.86, "r2SCAN_in_the_large_cell": 0.88}, "below_conduction_band_in_HSE06_eV": 4.0}], "levels_of_metastable_charges_between": [{"transition": "(-1/-2)", "above_valence_band_eV": {"HSE06": 1.72, "PBE0": 2.1, "r2SCAN": 0.74, "r2SCAN_in_the_large_cell": 0.76}, "below_conduction_band_in_HSE06_eV": 3.97}, {"transition": "(-2/-3)", "above_valence_band_eV": {"HSE06": 1.66, "PBE0": 2.05, "r2SCAN": 0.97, "r2SCAN_in_the_large_cell": 0.99}, "below_conduction_band_in_HSE06_eV": 4.02}], "parts_alone": {"Sc_Hf": {"stable_charges_in_HSE06": [1, 0, -1], "charge_transition_levels": [{"transition": "(+1/0)", "above_valence_band_eV": {"HSE06": 0.27, "PBE0": 0.65}, "below_conduction_band_in_HSE06_eV": 5.42}, {"transition": "(0/-1)", "above_valence_band_eV": {"HSE06": 0.56, "PBE0": 0.94}, "below_conduction_band_in_HSE06_eV": 5.13}]}, "Sr_Hf": {"stable_charges_in_HSE06": [2, 1, 0, -2], "charge_transition_levels": [{"transition": "(+2/+1)", "above_valence_band_eV": {"HSE06": 0.38, "PBE0": 0.76, "r2SCAN": -0.19, "r2SCAN_in_the_large_cell": -0.18}, "below_conduction_band_in_HSE06_eV": 5.3}, {"transition": "(+1/0)", "above_valence_band_eV": {"HSE06": 0.59, "PBE0": 0.97, "r2SCAN": -0.08, "r2SCAN_in_the_large_cell": -0.08}, "below_conduction_band_in_HSE06_eV": 5.1}, {"transition": "(0/-2)", "above_valence_band_eV": {"HSE06": 1.21, "PBE0": 1.59, "r2SCAN": 0.41, "r2SCAN_in_the_large_cell": 0.42}, "below_conduction_band_in_HSE06_eV": 4.48}], "levels_of_metastable_charges_between": [{"transition": "(0/-1)", "above_valence_band_eV": {"HSE06": 1.33, "PBE0": 1.72, "r2SCAN": 0.38, "r2SCAN_in_the_large_cell": 0.38}, "below_conduction_band_in_HSE06_eV": 4.36}, {"transition": "(-1/-2)", "above_valence_band_eV": {"HSE06": 1.08, "PBE0": 1.47, "r2SCAN": 0.44, "r2SCAN_in_the_large_cell": 0.46}, "below_conduction_band_in_HSE06_eV": 4.6}]}}, "states": [{"method": "HSE06", "charge": 0, "stable_for_fermi_levels_eV": [0.0, 0.91], "net_spin_μB": 1, "structure": "One O lies between the sites, with 1 O at 1.30 Å, 1 Sc at 2.23 Å, 1 Sr at 2.68 Å and 1 Hf at 2.75 Å. One Sc lies 0.31 Å from a 7-fold site of Hf, with 7 O at 2.04 to 2.23 Å. One Sr lies on a 7-fold site of Hf, with 7 O at 2.25 to 2.68 Å. A 3-fold site of O is empty, 1.63 Å from the O, 2.29 Å from the Sc and 1.87 Å from the Sr. Its largest moments, in μB, are 0.55 on O and 0.37 on O.", "energy_eV": {"HSE06": 25770.756}, "of_which_Kumagai_Oba_correction_eV": 0, "nearest_atoms": ["O 0.40 -0.98 -0.36", "Sc -1.64 -1.03 0.54", "Sr 1.41 1.46 0.07", "O 0.31 -1.99 0.45", "O -3.00 0.18 1.48", "O -2.47 -2.53 1.67", "O -2.05 -2.45 -0.96", "O -0.51 -0.19 2.11", "O -2.28 0.15 -1.11", "O 0.32 3.30 0.79", "O 2.32 -0.04 1.58", "Hf -0.99 1.29 -2.35", "O 0.69 2.27 -2.03", "O 2.80 -0.06 -1.24", "O 2.73 2.71 1.75", "O 3.19 2.79 -1.05", "O 0.23 -0.31 -2.84", "O 0.87 -3.01 -1.92", "Hf 1.97 -1.41 -2.58", "O -1.96 2.76 -0.99"], "next_state_found": {"method": "HSE06", "higher_by_eV": {"HSE06": 0.13}, "net_spin_μB": 1, "structure": "One O lies between the sites, with 1 O at 1.44 Å, 1 Sc at 2.13 Å, 1 Hf at 2.30 Å and 1 Sr at 2.47 Å. One Sr lies on a 7-fold site of Hf, with 7 O at 2.31 to 2.47 Å. One Sc lies on a 7-fold site of Hf, with 7 O at 2.07 to 2.25 Å. A 3-fold site of O is empty, 1.54 Å from the O, 1.89 Å from the Sr and 2.26 Å from the Sc. Its largest moments, in μB, are 0.74 on O and 0.20 on O."}}, {"method": "HSE06", "charge": -1, "stable_for_fermi_levels_eV": [0.91, 1.69], "net_spin_μB": 0, "structure": "One O lies between the sites, with 1 O at 1.46 Å, 1 Sc at 2.06 Å, 2 Hf at 2.11 to 2.82 Å and 1 Sr at 2.74 Å. One Sc lies 0.40 Å from a 7-fold site of Hf, with 7 O at 1.98 to 2.69 Å. One Sr lies 0.35 Å from a 7-fold site of Hf, with 7 O at 2.26 to 2.74 Å. A 3-fold site of O is empty, 1.04 Å from the O, 2.38 Å from the Sc and 1.73 Å from the Sr.", "energy_eV": {"HSE06": 25771.665}, "of_which_Kumagai_Oba_correction_eV": 0.275, "nearest_atoms": ["O -0.80 0.08 -0.56", "Sc -1.02 -1.52 0.72", "Sr 1.64 1.15 0.09", "O -2.09 -0.02 -1.23", "O 0.82 -2.25 0.73", "O -2.15 -2.86 1.71", "O -0.14 -0.46 2.27", "Hf -0.55 1.06 -2.41", "O -1.71 -2.67 -0.96", "O -2.60 -0.12 1.47", "O 0.67 3.06 0.78", "O 2.70 -0.25 1.59", "O 1.10 2.03 -2.07", "O 3.09 -0.32 -1.22", "O 3.07 2.46 1.75", "O 3.52 2.53 -1.04", "O -1.64 2.54 -1.00", "O 0.61 -0.56 -2.87", "Hf -3.20 1.42 0.08"], "next_state_found": {"method": "HSE06", "higher_by_eV": {"HSE06": 0.05}, "net_spin_μB": 0, "structure": "One O lies between the sites, with 1 O at 1.44 Å, 1 Sc at 2.07 Å, 1 Sr at 2.56 Å and 1 Hf at 2.73 Å. One Sc lies on a 7-fold site of Hf, with 7 O at 2.07 to 2.17 Å. One Sr lies on a 7-fold site of Hf, with 7 O at 2.27 to 2.56 Å. A 3-fold site of O is empty, 1.54 Å from the O, 2.22 Å from the Sc and 1.82 Å from the Sr."}}, {"method": "HSE06", "charge": -2, "stable_for_fermi_levels_eV": null, "net_spin_μB": 1, "structure": "One Sc lies on a 7-fold site of Hf, with 7 O at 2.02 to 2.59 Å. One Sr lies on a 7-fold site of Hf, with 7 O at 2.27 to 2.51 Å. Those two atoms are 3.84 Å apart. Its largest moments, in μB, are 0.57 on O and 0.40 on O.", "energy_eV": {"HSE06": 25773.381}, "of_which_Kumagai_Oba_correction_eV": 0.755}, {"method": "HSE06", "charge": -3, "stable_for_fermi_levels_eV": [1.69, 5.69], "net_spin_μB": 0, "structure": "One Sc lies on a 7-fold site of Hf, with 7 O at 2.06 to 2.39 Å. One Sr lies on a 7-fold site of Hf, with 7 O at 2.27 to 2.46 Å. Those two atoms are 3.98 Å apart.", "energy_eV": {"HSE06": 25775.043}, "of_which_Kumagai_Oba_correction_eV": 1.431, "nearest_atoms": ["Sc -0.22 1.47 1.33", "Sr 0.22 -1.47 -1.33", "O 0.94 2.99 0.57", "O 1.52 0.39 1.60", "O -1.06 0.15 -0.05", "O 0.53 2.13 3.24", "O -1.82 2.60 2.30", "O 2.21 -0.45 -0.95", "O -1.34 -0.11 2.55", "O 1.41 -3.28 -2.07", "O -0.57 0.07 -2.88", "O -1.41 2.61 -0.39", "O 1.02 -2.25 0.80", "O -1.50 -2.77 -0.20", "O -1.02 -2.69 -3.07"], "next_state_found": {"method": "HSE06", "higher_by_eV": {"HSE06": 0.08}, "net_spin_μB": 0, "structure": "One Sr lies on a 7-fold site of Hf, with 7 O at 2.27 to 2.46 Å. One Sc lies on a 7-fold site of Hf, with 7 O at 2.05 to 2.32 Å. Those two atoms are 3.39 Å apart."}}], "search": {"charges_tried": [-5, -4, -3, -2, -1, 0, 1], "r2SCAN_relaxations_in_the_small_cell": 388, "r2SCAN_relaxations_in_the_main_cell": 38, "HSE06_relaxations": 37}, "host_crystal": {"lattice": "relaxed in r²SCAN", "primitive_cell_Å": ["5.1140 0.0000 -0.0063", "0.0000 5.1815 0.0000", "-0.8642 0.0000 5.2243"], "atoms_Å": ["Hf 0.8923 0.2168 1.5230", "Hf 3.3574 4.9648 3.6950", "Hf 3.7896 2.8075 1.0828", "Hf 0.4602 2.3740 4.1351", "O -0.1845 3.8465 2.7241", "O 4.4343 1.3350 2.4938", "O 4.0022 1.2557 5.1060", "O 0.2476 3.9258 0.1120", "O 1.6318 0.8613 3.4243", "O 2.6180 4.3202 1.7937", "O 2.1859 3.4521 4.4058", "O 2.0639 1.7294 0.8121"], "static_permittivity_in_r2SCAN_xx_yy_zz": [19.8, 18.3, 15.0], "supercells": {"small": {"atoms": 96, "nearest_image_Å": 10.6}, "main": {"atoms": 144, "nearest_image_Å": 12.4, "matrix": [[-1, 2, -1], [1, 2, 1], [2, -1, -1]], "k_point": [0.23, -0.23, -0.208]}, "large": {"atoms": 288, "nearest_image_Å": 15.9}}}, "notes_on_the_results": {"notes_with_values_in_HSE06_unless_they_name_another_method": ["Sc_Hf–Sr_Hf(0) has more of the host's atoms off their sites than at -3, so its further carriers may be held by the rearranged host as much as by the defect.", "Sc_Hf–Sr_Hf(-1) has more of the host's atoms off their sites than at -3, so its further carriers may be held by the rearranged host as much as by the defect.", "Sc_Hf–Sr_Hf(+1) has a state in which atoms of the host have joined or left their sites to take the further holes, which isn't counted. It would lie under the less positive charges for a Fermi level below 0.60 eV.", "Sc_Hf(+1) has a state in which atoms of the host have joined or left their sites to take the further holes, which isn't counted. It would lie under the less positive charges for a Fermi level below 0.90 eV. The state that is given lies 0.98 eV above it.", "Sc_Hf(+2) has a state in which atoms of the host have joined or left their sites to take the further holes, which isn't counted. It would lie under the less positive charges for a Fermi level below 0.68 eV.", "Sr_Hf(+2) has more bonds between the host's anions than at -2, so its further holes may be held by the rearranged host as much as by the defect.", "Sr_Hf(+1) has more bonds between the host's anions than at -2, so its further holes may be held by the rearranged host as much as by the defect.", "Sr_Hf(0) has more of the host's atoms off their sites than at -2, so its further carriers may be held by the rearranged host as much as by the defect.", "In HSE06 the host traps a hole by itself, 0.10 eV from the band's edge, so a further one that a defect holds no more than 0.05 eV deeper isn't counted."]}, "run_times": ["search of many r²SCAN relaxations, four at a time, in the small cell, 10 runs (96 atoms): 1,485 to 4,415 s each on 16 vCPUs (AMD EPYC).", "r²SCAN relaxation, in the main cell, 40 runs: 79 to 497 s each on 8 vCPUs (AMD EPYC, Intel Xeon).", "HSE06 band edges, in the primitive cell (12 atoms): 17 s on 32 vCPUs (AMD EPYC).", "r²SCAN band edges, in the primitive cell, 2 runs (12 atoms): 8 to 42 s each on 32 vCPUs (AMD EPYC).", "HSE06 relaxation, in the main cell, 38 runs: 7 to 51 s each on one H100.", "HSE06 relaxation, in the main cell, which ended unfinished: 23 s on one H100.", "r²SCAN relaxation, in the large cell: 94 s on 32 vCPUs (AMD EPYC).", "r²SCAN relaxation, in the large cell, 4 runs: 7 to 15 s each on one H100.", "PBE0 relaxation, in the main cell, 5 runs: 6 to 12 s each on one H100.", "PBE0 band edges, in the primitive cell (12 atoms): 15 s on 32 vCPUs (AMD EPYC)."]}